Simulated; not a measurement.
{"series": "Ti(C6H6)2* (C6H6 is benzene, C6H6), on the clean faces of conductors", "what_changes": "the face", "about": "These values are gathered from the members' own records, and the series may have further members that aren't given here. A pair of members is compared in the methods that have both. The methods disagree on it if two put it in opposite orders, each by more than any stated margin, and it's otherwise too close to tell if one is within that margin. Signs are counted likewise. A percentage is null where the mean size is within the margin. Agreement between methods doesn't show that they're right.", "quantities": [{"quantity": "the energy of Ti(C6H6)2(g) → Ti(C6H6)2*, in eV", "methods_and_checks": ["Plane-wave PAW DFT. rev-vdW-DF2 made the structures and vibrations, from starts that learned potentials proposed, and r²SCAN+rVV10, optB88-vdW and RPBE are single points on those structures. optB88-vdW is close kin to rev-vdW-DF2, so their agreement shows little, and RPBE has no dispersion, so it binds large fragments too weakly. A star marks what is adsorbed. Each fragment is alone in its cell on a clean face, where a film that grows is crowded and rough. Energies are electronic, with no zero-point energy unless they say so. Against 9 binding energies of H, O and small molecules on Ru, Rh and Ir, derived from measurements, the mean absolute error was 0.33 eV (29% of the mean size) in rev-vdW-DF2, 0.49 (43%) in r²SCAN+rVV10, 0.33 (29%) in optB88-vdW and 0.29 (25%) in RPBE. In rev-vdW-DF2, all of them were too strong. RPBE's error is mostly that of NH₃ and two alkanes, which it binds too weakly or not at all. In rev-vdW-DF2, 7 differences between them of over 0.2 eV (0.61 on average) were 25% off, and 100% had the right sign. So rev-vdW-DF2 missed our pass mark (0.2 eV and 25%, with differences under 50% off and 85% right in sign). Trends between faces are barely tested. No measured case had a halogen, a precursor or a large ligand, or was on Mo or a compound. In all 26 whole reactions that were checked against tabulated enthalpies (of metal halides, carbonyls and RuO₄), all four methods put the way from the gaseous precursor to the film too far uphill, by a mean 1.6 to 1.9 eV a molecule (47% to 57% of the mean size). Their spread doesn't show this error, and how it's shared among the steps is unknown."], "members": [{"member": "Al₃Ti(110)", "rev-vdW-DF2": -0.79, "r²SCAN+rVV10": -0.8, "optB88-vdW": -0.89, "RPBE": 0.21}, {"member": "C49-TiSi₂(021)", "rev-vdW-DF2": -0.89, "r²SCAN+rVV10": -0.98, "optB88-vdW": -1.01, "RPBE": 0.12}, {"member": "C54-TiSi₂(111)", "rev-vdW-DF2": -1.06, "r²SCAN+rVV10": -1.16, "optB88-vdW": -1.16, "RPBE": 0.24}, {"member": "C54-TiSi₂(131)", "rev-vdW-DF2": -1.41, "r²SCAN+rVV10": -1.49, "optB88-vdW": -1.49, "RPBE": -0.2}, {"member": "TiN(100)", "rev-vdW-DF2": -0.93, "r²SCAN+rVV10": -1.15, "optB88-vdW": -1.09, "RPBE": 0.44}, {"member": "TiSi(210)", "rev-vdW-DF2": -1.03, "r²SCAN+rVV10": -1.09, "optB88-vdW": -1.11, "RPBE": 0.09}, {"member": "Ti₅Si₃(0001)", "note": "It has no spin in r²SCAN+rVV10, which would make the slab a stronger magnet. Its energy includes rev-vdW-DF2's change with spin less the clean slab's, of -0.09 eV.", "rev-vdW-DF2": -2.57, "r²SCAN+rVV10": -2.69, "optB88-vdW": -2.52, "RPBE": -0.5}, {"member": "γ-TiAl(110)", "rev-vdW-DF2": -0.73, "r²SCAN+rVV10": -0.75, "optB88-vdW": -0.83, "RPBE": 0.14}], "agreement": {"margin": 0.05, "all methods but RPBE": {"on_each_member's_sign": {"agree": 8, "disagree": 0}, "on_each_pair's_order": {"agree": 23, "disagree": 1, "too_close_to_tell": 4}}, "all methods": {"on_each_member's_sign": {"agree": 2, "disagree": 6}, "on_each_pair's_order": {"agree": 15, "disagree": 8, "too_close_to_tell": 5}}, "r²SCAN+rVV10 against rev-vdW-DF2": {"on_each_member's_sign": {"agree": 8, "disagree": 0}, "on_each_pair's_order": {"agree": 23, "disagree": 1, "too_close_to_tell": 4}, "mean_difference": -0.0875, "mean_absolute_difference_as_percent_of_the_mean_size": 7.4, "mean_absolute_difference_in_changes_between_members_as_percent_of_their_mean_size": 12.7}, "optB88-vdW against rev-vdW-DF2": {"on_each_member's_sign": {"agree": 8, "disagree": 0}, "on_each_pair's_order": {"agree": 25, "disagree": 0, "too_close_to_tell": 3}, "mean_difference": -0.0863, "mean_absolute_difference_as_percent_of_the_mean_size": 8.4, "mean_absolute_difference_in_changes_between_members_as_percent_of_their_mean_size": 10.4}, "RPBE against rev-vdW-DF2": {"on_each_member's_sign": {"agree": 2, "disagree": 6}, "on_each_pair's_order": {"agree": 17, "disagree": 5, "too_close_to_tell": 6}, "mean_difference": 1.24, "mean_absolute_difference_as_percent_of_the_mean_size": 105.7, "mean_absolute_difference_in_changes_between_members_as_percent_of_their_mean_size": 67.6}}}]}